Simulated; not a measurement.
{"molecule": "ZrClBr", "what": "How bromochlorozirconium ionises, takes up an electron and breaks into ions, in the gas", "formula": "BrClZr", "about": "Each species is calculated as one molecule in vacuum, in its lowest form found. Molecules are chosen to fill series, and some have never been made.", "series": ["The ions of MClBr, in the gas", "The ions of ZrBrX, in the gas", "The ions of ZrClX, in the gas", "The ions of ZrClₙBr, in the gas", "The ions of ZrCl₂₋ₙBrₙ, in the gas", "The ions of ZrClBrₙ, in the gas", "Ions by the loss of Cl from MClBr, in the gas", "Ions by the loss of X from ZrBrX, in the gas", "Ions by the loss of Cl from ZrClX, in the gas", "Ions by the loss of Cl from ZrClₙBr, in the gas", "Ions by the loss of Cl from ZrClBrₙ, in the gas", "Ions by the loss of Br from MClBr, in the gas", "Ions by the loss of Br from ZrBrX, in the gas", "Ions by the loss of X from ZrClX, in the gas", "Ions by the loss of Br from ZrClₙBr, in the gas", "Ions by the loss of Br from ZrClBrₙ, in the gas"], "method": {"program": "PySCF 2.15.1, with density fitting. Our own code converges most of its orbitals, by direct minimisation, moves the atoms, and does some of its sums in a faster order.", "structures": "Relaxed in ωB97X-D3(BJ) and def2-TZVP (def2-SVP on C and H past 12 atoms), with core potentials beyond Kr, and with diffuse s and p functions for an anion. Differences of its forces gave the harmonic vibrations. Hirshfeld's charges and spins rest on spherical, spin-restricted Hartree–Fock atoms in their ground configurations, with fractional fillings.", "search": "A neutral's shapes, conformers and spins were searched with the learned potential OrbMol-v2, and then with DFT. Each ion was relaxed in its likely spins, first in def2-SVP, from the neutral's structure, from forms that the potential proposed and, with up to 8 atoms, from stretched and bent ones. It's the lowest form that any start reached, even if its bonds changed. Other isomers weren't searched for, and may lie lower.", "energies": "Differences of single points on those structures, with all electrons and scalar relativity (X2C), in x2c-TZVPPall with diffuse s, p and d functions (on H, x2c-TZVPall with a diffuse s). Each electronic state is the lowest found in ωB97X-D3(BJ), and the other methods start from it. Open shells are unrestricted, and so is a singlet where that was found to lower it. The main method is ωB97M-V, whose VV10 term is added after convergence, and B2GP-PLYP is a double hybrid. Each species has the spin that is lowest in ωB97M-V, unless all three other functionals put another lower. PBE0, and r²SCAN more so, tend to spread a hole or an extra electron too widely, which makes such ions too stable. An anion counts only if it holds its electron, in ωB97M-V and at its own structure, since the energy of one that doesn't depends on the basis.", "CCSD(T)": "On BHandHLYP's determinant of the same state, in x2c-QZVPPall with diffuse s to f functions (on H, x2c-TZVPPall with diffuse s and p). The empty orbitals are cut to the natural ones with fillings over about 10⁻⁴, and MP2 adds the rest. The valence is correlated, with the outer core of groups 1 to 12 and the filled d shell of groups 13 and 14. It isn't extrapolated to a complete basis.", "shared_terms": "Every method's value includes the same spin–orbit shift, from two-component X2C with Boettger's screening, in a split-valence basis, with 30% exact and 70% non-collinear Slater exchange, whose spin part is scaled where a transition metal's spin would otherwise change. In tests that scaling itself lowered a state by up to 0.14 eV (2% of an ionisation energy), and which states had it isn't recorded. The shift can also miss much of a degenerate level's lowering, which matters most in small radicals of heavy metals. Adiabatic values and thresholds are for 0 K, with the same unscaled zero-point energies. Vertical ones have none. An affinity is positive where the anion lies below the neutral.", "neutrals_whose_search_was_refined_in_PBE0-D3(BJ)_in_dft": ["ZrBr", "ZrCl"]}, "checks_against_measurements": ["On 24 measured vertical ionisation energies of transition metals' compounds (d⁰ and d¹⁰ halides and oxides, metallocenes and two carbonyls), ωB97M-V is off by a mean of 0.22 eV (2.3%), which passes the limit of 5% that was set beforehand, as do its trends. Its mean signed error is -0.7%, and its largest is 0.64 eV. Its differences between related molecules are 32% off, and 27 of the 30 that are clearly not zero have the right sign. The other methods' mean errors are PBE0-D3(BJ) 3.5% on 24, r²SCAN-D4 4.2% on 24, B2GP-PLYP-D3(BJ) 4.2% on 24, CCSD(T) 1.6% on 16.", "On 23 measured adiabatic ionisation energies of transition metals' compounds (small oxides, carbonyls, Cp compounds and three monofluorides), ωB97M-V is off by a mean of 0.22 eV (2.9%), which passes the limit of 5% that was set beforehand, as do its trends. It had no case like this one, so this counts as unchecked.", "On 36 measured adiabatic electron affinities of transition metals' compounds (mostly oxides and carbonyls, with only two halides), ωB97M-V is off by a mean of 0.20 eV (9.8%), which passes the limit of 12% that was set beforehand, as do its trends. It had no case like this one, so this counts as unchecked.", "On 14 measured vertical detachment energies (two thirds of them of metal halides' closed-shell anions), ωB97M-V is off by a mean of 0.13 eV (2.7%), but that is too few to judge. It gave no value for 1 more. Its mean signed error is -2.0%, and its largest is 0.22 eV. Its differences between related molecules are 17% off, and 5 of the 5 that are clearly not zero have the right sign. The other methods' mean errors are PBE0-D3(BJ) 11.1% on 14, r²SCAN-D4 15.0% on 14, B2GP-PLYP-D3(BJ) 5.4% on 14, CCSD(T) 1.2% on 14.", "On 16 measured thresholds of dissociative ionisation (of halomethanes, three hydrides and three carbonyls), ωB97M-V is off by a mean of 0.25 eV (2.1%), which passes the limit of 3% that was set beforehand, as do its trends. It had no case like this one, so this counts as unchecked.", "Vertical affinities and the other thresholds have no check of their own."], "check_of_the_search": "120 of these molecules, of up to 25 atoms, were drawn at random and calculated again from other starts, with twice the search. Of 63 main-group ones, 59 kept their ionisation energies and adiabatic affinity within 0.05 eV (about 0.5% of an ionisation energy), and in 1 a value changed by over 0.2 eV or only one search found the ion. Of 57 with a transition metal, 54 kept their ionisation energies and adiabatic affinity within 0.05 eV (about 0.5% of an ionisation energy), and in none a value changed by over 0.2 eV or only one search found the ion.", "check_in_a_second_code": "Psi4 1.11 repeated ωB97M-V's single points for 56 small molecules drawn at random, from its own first guess and with no search for the electronic state. Of 99 adiabatic ionisation energies and affinities, 88 agree within 0.02 eV (about 0.2% of an ionisation energy, or 1% of an affinity), and 9 differ by over 0.1 eV. In 8 of those Psi4's total energies are the higher, as they would be if it stopped in a higher state. The median difference is 0.3 meV. ", "doubts": ["Some of these results are doubtful; see the notes after them."], "ionisation": {"vertical_ionisation_energy": {"eV": {"ωB97M-V": 7.41, "PBE0-D3(BJ)": 7.5, "r²SCAN-D4": 7.54, "B2GP-PLYP-D3(BJ)": 7.47, "CCSD(T)": 7.55}, "agreement": "They agree on its sign, and span 0.14 eV (2% of ωB97M-V's).", "of_which_eV": {"spin–orbit": 0.0}}, "adiabatic_ionisation_energy": {"eV": {"ωB97M-V": 7.17, "PBE0-D3(BJ)": 7.17, "r²SCAN-D4": 7.15, "B2GP-PLYP-D3(BJ)": 7.17, "CCSD(T)": 7.22}, "agreement": "They agree on its sign, and span 0.07 eV (1% of ωB97M-V's).", "of_which_eV": {"zero-point": 0.01, "spin–orbit": 0.01}}, "the_ion's_relaxation_from_the_neutral's_structure_in_ωB97M-V_eV": -0.25, "the_orbital_that_is_emptied_in_ωB97M-V": {"percent_on": {"Zr 4d": 86, "Zr 5s": 6, "beyond the free atoms' filled and partly filled shells": 6}, "rms_radius_Å": 1.4, "without_that_electron_it_is_a": "doublet"}}, "attachment": {"vertical_electron_affinity": {"eV": {"ωB97M-V": 1.45, "PBE0-D3(BJ)": 1.25, "r²SCAN-D4": 1.26, "B2GP-PLYP-D3(BJ)": 1.36, "CCSD(T)": 1.5}, "agreement": "They agree on its sign, and span 0.25 eV (17% of ωB97M-V's).", "of_which_eV": {"spin–orbit": 0.02}}, "adiabatic_electron_affinity": {"eV": {"ωB97M-V": 1.6, "PBE0-D3(BJ)": 1.31, "r²SCAN-D4": 1.37, "B2GP-PLYP-D3(BJ)": 1.5, "CCSD(T)": 1.62}, "agreement": "They agree on its sign, and span 0.31 eV (19% of ωB97M-V's).", "of_which_eV": {"zero-point": 0.0, "spin–orbit": 0.02}}, "anion's_vertical_detachment_energy": {"eV": {"ωB97M-V": 1.64, "PBE0-D3(BJ)": 1.37, "r²SCAN-D4": 1.42, "B2GP-PLYP-D3(BJ)": 1.53, "CCSD(T)": 1.64}, "agreement": "They agree on its sign, and span 0.27 eV (16% of ωB97M-V's).", "of_which_eV": {"spin–orbit": 0.02}}, "the_ion's_relaxation_from_the_neutral's_structure_in_ωB97M-V_eV": -0.14, "the_extra_electron's_orbital_in_the_relaxed_anion_in_ωB97M-V": {"percent_on": {"Zr 5s": 62, "Zr 4d": 36}, "rms_radius_Å": 2.2, "without_that_electron_it_is_a": "triplet"}}, "breaking": {"a_threshold_is": "The least energy that an electron has to bring, for two parts at rest in their lowest forms. An ion can appear later than that, since no barrier or rate of breaking is calculated, and attachment happens only at the molecule's resonances, which aren't calculated either. A negative threshold means that the step gives out energy. To break a bond into neutrals or an ion pair, an electron usually has to excite the molecule first, which can take several eV more than the energy given. Only the breaks that are listed were calculated, and another, such as one within a ligand or the loss of H2 or HX, may need less.", "breaks": [{"parts": [{"species": "ZrBr", "name": "zirconium monobromide", "spins": {"ZrBr": "quartet", "ZrBr⁺": "triplet", "ZrBr⁻": "triplet"}, "in_ωB97M-V_eV": {"adiabatic ionisation energy": 6.49, "adiabatic electron affinity": 1.18}}, {"species": "Cl", "name": "chlorine atom", "spins": {"Cl": "doublet", "Cl⁺": "triplet", "Cl⁻": "singlet"}, "in_ωB97M-V_eV": {"adiabatic ionisation energy": 12.99, "adiabatic electron affinity": 3.59}}], "thresholds": [{"bond dissociation energy at 0 K": "ZrClBr → ZrBr + Cl", "eV": {"ωB97M-V": 5.35, "PBE0-D3(BJ)": 5.25, "r²SCAN-D4": 5.28, "B2GP-PLYP-D3(BJ)": 5.42, "CCSD(T)": 5.44}, "agreement": "They agree on its sign, and span 0.19 eV (4% of ωB97M-V's).", "of_which_eV": {"zero-point": -0.03, "spin–orbit": -0.04}}, {"dissociative ionisation": "e⁻ + ZrClBr → ZrBr⁺ + Cl + 2 e⁻", "eV": {"ωB97M-V": 11.84, "PBE0-D3(BJ)": 11.83, "r²SCAN-D4": 11.89, "B2GP-PLYP-D3(BJ)": 11.84, "CCSD(T)": 11.89}, "agreement": "They agree on its sign, and span 0.06 eV (1% of ωB97M-V's).", "of_which_eV": {"zero-point": -0.02, "spin–orbit": -0.04}, "dissociation_energy_of_ZrClBr⁺_into_these_in_ωB97M-V_eV": 4.67}, {"dissociative ionisation": "e⁻ + ZrClBr → ZrBr + Cl⁺ + 2 e⁻", "eV": {"ωB97M-V": 18.34, "PBE0-D3(BJ)": 18.23, "r²SCAN-D4": 18.3, "B2GP-PLYP-D3(BJ)": 18.31, "CCSD(T)": 18.34}, "agreement": "They agree on its sign, and span 0.11 eV (1% of ωB97M-V's).", "of_which_eV": {"zero-point": -0.03, "spin–orbit": -0.01}, "dissociation_energy_of_ZrClBr⁺_into_these_in_ωB97M-V_eV": 11.17}, {"dissociative attachment": "e⁻ + ZrClBr → ZrBr⁻ + Cl", "eV": {"ωB97M-V": 4.17, "PBE0-D3(BJ)": 4.27, "r²SCAN-D4": 4.34, "B2GP-PLYP-D3(BJ)": 4.3, "CCSD(T)": 4.09}, "agreement": "They agree on its sign, and span 0.25 eV (6% of ωB97M-V's).", "of_which_eV": {"zero-point": -0.03, "spin–orbit": -0.04}, "dissociation_energy_of_ZrClBr⁻_into_these_in_ωB97M-V_eV": 5.77}, {"dissociative attachment": "e⁻ + ZrClBr → ZrBr + Cl⁻", "eV": {"ωB97M-V": 1.77, "PBE0-D3(BJ)": 1.73, "r²SCAN-D4": 1.7, "B2GP-PLYP-D3(BJ)": 1.92, "CCSD(T)": 1.92}, "agreement": "They agree on its sign, and span 0.22 eV (12% of ωB97M-V's).", "of_which_eV": {"zero-point": -0.03, "spin–orbit": 0.0}, "dissociation_energy_of_ZrClBr⁻_into_these_in_ωB97M-V_eV": 3.36}, {"ion pair": "e⁻ + ZrClBr → ZrBr⁺ + Cl⁻ + e⁻", "eV": {"ωB97M-V": 8.26, "PBE0-D3(BJ)": 8.31, "r²SCAN-D4": 8.32, "B2GP-PLYP-D3(BJ)": 8.33, "CCSD(T)": 8.37}, "agreement": "They agree on its sign, and span 0.11 eV (1% of ωB97M-V's).", "of_which_eV": {"zero-point": -0.02, "spin–orbit": 0.0}}]}, {"parts": [{"species": "ZrCl", "name": "zirconium monochloride", "spins": {"ZrCl": "quartet", "ZrCl⁺": "triplet", "ZrCl⁻": "triplet"}, "in_ωB97M-V_eV": {"adiabatic ionisation energy": 6.52, "adiabatic electron affinity": 1.13}}, {"species": "Br", "name": "bromine atom", "spins": {"Br": "doublet", "Br⁺": "triplet", "Br⁻": "singlet"}, "in_ωB97M-V_eV": {"adiabatic ionisation energy": 11.71, "adiabatic electron affinity": 3.23}}], "thresholds": [{"bond dissociation energy at 0 K": "ZrClBr → ZrCl + Br", "eV": {"ωB97M-V": 4.62, "PBE0-D3(BJ)": 4.62, "r²SCAN-D4": 4.65, "B2GP-PLYP-D3(BJ)": 4.83, "CCSD(T)": 4.78}, "agreement": "They agree on its sign, and span 0.21 eV (5% of ωB97M-V's).", "of_which_eV": {"zero-point": -0.02, "spin–orbit": -0.14}}, {"dissociative ionisation": "e⁻ + ZrClBr → ZrCl⁺ + Br + 2 e⁻", "eV": {"ωB97M-V": 11.14, "PBE0-D3(BJ)": 11.25, "r²SCAN-D4": 11.32, "B2GP-PLYP-D3(BJ)": 11.29, "CCSD(T)": 11.26}, "agreement": "They agree on its sign, and span 0.18 eV (2% of ωB97M-V's).", "of_which_eV": {"zero-point": -0.01, "spin–orbit": -0.15}, "dissociation_energy_of_ZrClBr⁺_into_these_in_ωB97M-V_eV": 3.97}, {"dissociative ionisation": "e⁻ + ZrClBr → ZrCl + Br⁺ + 2 e⁻", "eV": {"ωB97M-V": 16.33, "PBE0-D3(BJ)": 16.37, "r²SCAN-D4": 16.47, "B2GP-PLYP-D3(BJ)": 16.5, "CCSD(T)": 16.46}, "agreement": "They agree on its sign, and span 0.17 eV (1% of ωB97M-V's).", "of_which_eV": {"zero-point": -0.02, "spin–orbit": -0.2}, "dissociation_energy_of_ZrClBr⁺_into_these_in_ωB97M-V_eV": 9.16}, {"dissociative attachment": "e⁻ + ZrClBr → ZrCl⁻ + Br", "eV": {"ωB97M-V": 3.49, "PBE0-D3(BJ)": 3.68, "r²SCAN-D4": 3.75, "B2GP-PLYP-D3(BJ)": 3.75, "CCSD(T)": 3.49}, "agreement": "They agree on its sign, and span 0.26 eV (7% of ωB97M-V's).", "of_which_eV": {"zero-point": -0.03, "spin–orbit": -0.15}, "dissociation_energy_of_ZrClBr⁻_into_these_in_ωB97M-V_eV": 5.09}, {"dissociative attachment": "e⁻ + ZrClBr → ZrCl + Br⁻", "eV": {"ωB97M-V": 1.39, "PBE0-D3(BJ)": 1.36, "r²SCAN-D4": 1.33, "B2GP-PLYP-D3(BJ)": 1.59, "CCSD(T)": 1.52}, "agreement": "They agree on its sign, and span 0.26 eV (19% of ωB97M-V's).", "of_which_eV": {"zero-point": -0.02, "spin–orbit": 0.01}, "dissociation_energy_of_ZrClBr⁻_into_these_in_ωB97M-V_eV": 2.99}, {"ion pair": "e⁻ + ZrClBr → ZrCl⁺ + Br⁻ + e⁻", "eV": {"ωB97M-V": 7.91, "PBE0-D3(BJ)": 7.99, "r²SCAN-D4": 7.99, "B2GP-PLYP-D3(BJ)": 8.05, "CCSD(T)": 8.0}, "agreement": "They agree on its sign, and span 0.14 eV (2% of ωB97M-V's).", "of_which_eV": {"zero-point": -0.01, "spin–orbit": 0.01}}]}], "notes": ["In ωB97M-V the lowest dissociative ionisation here is e⁻ + ZrClBr → ZrCl⁺ + Br + 2 e⁻, at 11.14 eV. It's the lowest in the other methods too.", "In ωB97M-V the lowest dissociative attachment here is e⁻ + ZrClBr → ZrCl + Br⁻, at 1.39 eV. It's the lowest in the other methods too."]}, "structures": [{"species": "ZrClBr", "spin": "triplet", "⟨S²⟩_in_ωB97M-V": 2.0, "spins_relaxed": ["singlet", "triplet"], "electronic_energies_of_other_low_spins_over_this_one_eV": {"singlet": {"ωB97M-V": 0.09, "PBE0-D3(BJ)": 0.17, "r²SCAN-D4": 0.17, "B2GP-PLYP-D3(BJ)": 0.15, "note": "This is a mixture of spins (⟨S²⟩ is 0.87 in ωB97M-V), so the pure singlet's gap may differ much. It's probably about twice as large."}}, "starts_relaxed": {"by the learned potential": 18, "by DFT": 10}, "in_ωB97X-D3(BJ)": {"parts": [{"part": "Zr", "count": 1, "Hirshfeld_charge_e": 0.46, "Hirshfeld_spin": 1.93}, {"part": "Cl", "count": 1, "distances_Å": {"Zr–Cl": 2.351}, "Hirshfeld_charge_e": -0.24, "Hirshfeld_spin": 0.03}, {"part": "Br", "count": 1, "distances_Å": {"Zr–Br": 2.499}, "Hirshfeld_charge_e": -0.22, "Hirshfeld_spin": 0.04}], "angles_degrees": {"Br–Zr–Cl": [148]}, "zero_point_energy_eV": 0.044, "harmonic_wavenumbers_cm⁻¹": "42 270 397", "atoms_Å": "Zr 0.000 0.000 0.000; Cl -0.882 -2.173 -0.155; Br 1.792 1.490 0.899"}}, {"species": "ZrClBr⁺", "spin": "doublet", "⟨S²⟩_in_ωB97M-V": 0.75, "spins_relaxed": ["doublet", "quartet"], "starts_relaxed": {"by the learned potential": 40, "by DFT": 9}, "in_ωB97X-D3(BJ)": {"parts": [{"part": "Zr", "count": 1, "Hirshfeld_charge_e": 1.02, "Hirshfeld_spin": 0.98}, {"part": "Cl", "count": 1, "distances_Å": {"Zr–Cl": 2.249}, "Hirshfeld_charge_e": -0.04, "Hirshfeld_spin": 0.01}, {"part": "Br", "count": 1, "distances_Å": {"Zr–Br": 2.39}, "Hirshfeld_charge_e": 0.02, "Hirshfeld_spin": 0.01}], "angles_degrees": {"Br–Zr–Cl": [112]}, "zero_point_energy_eV": 0.056, "harmonic_wavenumbers_cm⁻¹": "80 346 472", "atoms_Å": "Zr 0.000 0.000 0.000; Cl -0.341 -2.204 0.291; Br 1.913 0.784 1.199"}}, {"species": "ZrClBr⁻", "spin": "doublet", "⟨S²⟩_in_ωB97M-V": 0.76, "spins_relaxed": ["doublet", "quartet"], "electronic_energies_of_other_low_spins_over_this_one_eV": {"quartet": {"ωB97M-V": 0.35, "PBE0-D3(BJ)": -0.02, "r²SCAN-D4": 0.03, "B2GP-PLYP-D3(BJ)": 0.31}}, "starts_relaxed": {"by the learned potential": 40, "by DFT": 16}, "in_ωB97X-D3(BJ)": {"parts": [{"part": "Zr", "count": 1, "Hirshfeld_charge_e": -0.25, "Hirshfeld_spin": 0.99}, {"part": "Cl", "count": 1, "distances_Å": {"Zr–Cl": 2.411}, "Hirshfeld_charge_e": -0.37, "Hirshfeld_spin": 0.01}, {"part": "Br", "count": 1, "distances_Å": {"Zr–Br": 2.564}, "Hirshfeld_charge_e": -0.38, "Hirshfeld_spin": 0.01}], "angles_degrees": {"Br–Zr–Cl": [180]}, "zero_point_energy_eV": 0.04, "harmonic_wavenumbers_cm⁻¹": "37 40 224 340", "atoms_Å": "Zr 0.000 0.000 0.000; Cl -1.358 -1.935 -0.474; Br 1.441 2.059 0.506"}}], "notes_on_the_results": {"doubts": ["The methods disagree on the spin of ZrClBr⁻: the quartet is lower in PBE0-D3(BJ), by up to 0.02 eV. The relaxed ZrClBr⁻ is taken as the doublet in every method.", "The doublet of ZrBr lies too close to its quartet to be sure of its spin.", "In the reference determinant of B2GP-PLYP-D3(BJ), ZrBr⁻ is a mixture of spins (⟨S²⟩ is 2.22, against 2.00 for a pure triplet), which makes B2GP-PLYP-D3(BJ) less sure.", "The doublet of ZrCl lies too close to its quartet to be sure of its spin.", "In the reference determinant of B2GP-PLYP-D3(BJ), ZrCl⁻ is a mixture of spins (⟨S²⟩ is 2.22, against 2.00 for a pure triplet), which makes B2GP-PLYP-D3(BJ) less sure.", "The lowest state of ZrClBr⁺ at the neutral's structure differs from the neutral's by more than one electron's orbital, so a spectrum's first strong band may be another's."]}, "run_times": ["search over shapes, conformers and spins, with the learned potential OrbMol-v2 (3 atoms): 11 s on 4 vCPUs (AMD EPYC).", "ωB97X-D3(BJ) relaxations of a neutral species, with its vibrations, and its single points in four functionals and with spin–orbit coupling, and its ions at that structure, its Hartree–Fock orbitals and its dipole in small fields, in PySCF, 5 runs (1 to 3 atoms): 18 to 580 s each on 4 vCPUs (AMD EPYC).", "CCSD(T) in a quadruple-zeta basis, in PySCF, 3 runs (3 atoms): 223 to 626 s each on 8 vCPUs (AMD EPYC, Intel Xeon).", "search over the ions' shapes, conformers and spins, with the learned potential OrbMol-v2 (3 atoms): 19 s on 4 vCPUs (AMD EPYC).", "ωB97X-D3(BJ) relaxations of a cation, with its vibrations, and its single points in four functionals and with spin–orbit coupling, in PySCF, 5 runs (1 to 3 atoms): 14 to 291 s each on 4 vCPUs (AMD EPYC, Intel Xeon).", "ωB97X-D3(BJ) relaxations of an anion, with its vibrations, and its single points in four functionals and with spin–orbit coupling, in PySCF, 5 runs (1 to 3 atoms): 13 to 703 s each on 4 vCPUs (AMD EPYC, Intel Xeon).", "CCSD(T) in a quadruple-zeta basis, in PySCF, 12 runs (1 to 2 atoms): 6 to 272 s each on 4 vCPUs (AMD EPYC, Intel Xeon)."]}